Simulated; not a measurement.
{"formula": "Gd1.75La0.25Sn2O7", "space_group": "Fd-3m", "property": "random alloy", "of": {"alloy": "(Gd1-xLax)2Sn2O7", "x": 0.125}, "method": {"name": "r²SCAN on a special quasirandom cell of 88 atoms, at 0 K and without the entropy of mixing; the gap is HSE06's without spin–orbit coupling, from that cell's highest filled level to its lowest empty one", "program": "The DFT code, and icet 4.0 for the arrangement", "known_error": "In our tests on crystals other than halides to which it gave 4 to 6 eV, HSE06 missed 14 measured band gaps by 0.4 eV on average, nearly always too narrow, and 28 edges of absorption by as much, either way."}, "notes": ["The gap is that of one small arrangement, whose outermost levels may lie on a few atoms, so it can differ in a larger cell.", "In our tests two codes' mixing energies differed by up to 1.3 meV per atom, which here would be 0.07 eV in the interaction parameter.", "r²SCAN can choose the wrong magnetic order for an end member, or give one to a crystal that really has none.", "The cell holds only 2 La atoms, so it is a rough stand-in for a random alloy.", "The distances are means over each shared site's 8 nearest atoms."], "values": {"band_gap_eV": 4.51, "mixing_energy_meV_per_atom": 0.7, "interaction_parameter_eV_per_shared_site": 0.036, "formation_energy_eV_per_atom": -2.803, "net_spin_moment_μB_per_atom": 0.0, "mean_sizes_of_spin_moments_in_atomic_spheres_μB": {"Gd": 6.85}, "density_g_per_cm3": 7.55, "volume_Å3_per_atom": 13.19, "volume_above_vegards_law_percent": 0.0, "mean_nearest_neighbour_distances_Å": {"Gd–O": 2.47, "La–O": 2.53}}, "structure": {"origin_choice": 2, "cell": {"a": 10.509}, "sites": [[{"Gd": 0.875, "La": 0.125}, "16c", 0, 0, 0], ["Sn", "16d", 0.5, 0.5, 0.5], ["O", "8a", 0.125, 0.125, 0.125], ["O", "48f", 0.4152, 0.125, 0.125]], "relaxed_in": "r²SCAN", "starting_structure": "one between the relaxed Gd2Sn2O7 and La2Sn2O7, both begun in the structure of Gd2Sn2O7, which is a calculated one from the Materials Project"}, "ground_state": {"method": "r²SCAN", "program": "dft", "energy_above_hull_meV_per_atom": 1}, "notes_on_the_results": {"notes": ["The cell's spins were started in the antiferromagnetic order that was found for Gd2Sn2O7. No other start was tried, so a lower state may exist, and a real alloy's spins may be disordered. The mixing energy is taken from each end member's own lowest state, which for La2Sn2O7 has no moments.", "The structure is the supercell's average, in Gd2Sn2O7's symmetry, and the atoms lie up to 0.10 Å from its sites. A learned potential took the relaxation's first steps, and DFT finished it.", "The formation energy is relative to ferromagnetic hcp Gd, double hcp La, grey Sn and O₂ molecules."]}, "run_times": {"this_property": ["r²SCAN single point, 8 runs (22 atoms, spin-polarised): from 6 s (3×3×3 k-mesh, light settings) to 40 s (5×5×5 k-mesh) on 4 vCPUs, summing to 2.2 min.", "r²SCAN single point, 2 runs (44 atoms, 32 k-points, spin-polarised, light settings): 14 to 15 s each on 16 vCPUs (AMD EPYC).", "r²SCAN relaxation (22 atoms, 3×3×3 k-mesh, spin-polarised, 5 steps): 15 s on 4 vCPUs (Intel Xeon 6975P-C).", "r²SCAN single point with band energies (22 atoms, 5×5×5 k-mesh, bands at 51 k-points, spin-polarised): 4 s on one H100 GPU.", "r²SCAN single point with band energies, 2 runs (22 atoms, spin-polarised): 25 s (3×3×3 k-mesh, bands at 10 k-points) and 68 s (5×5×5 k-mesh, bands at 4 k-points) on 4 vCPUs (Intel Xeon).", "r²SCAN+SOC single point with band energies (22 atoms, 3×3×3 k-mesh, bands at 10 k-points): 99 s on 16 vCPUs (AMD EPYC).", "The learned potential PET-MAD, first guess at the structure, which DFT may not use (22 atoms): 12 s on 4 vCPUs (AMD EPYC).", "r²SCAN single point, 2 runs (22 atoms): 10 s (3×3×3 k-mesh, spin-polarised) and 11 s (5×5×5 k-mesh) on 4 vCPUs (AMD EPYC).", "r²SCAN single point (88 atoms, 45 k-points, spin-polarised): 5.1 min on 16 vCPUs (AMD EPYC).", "r²SCAN relaxation (22 atoms, 3×3×3 k-mesh, 4 steps): 9 s on 4 vCPUs (AMD EPYC).", "r²SCAN relaxation (88 atoms, 12 k-points, spin-polarised, 5 steps): 2.5 min on 16 vCPUs (AMD EPYC).", "r²SCAN single point with band energies, 2 runs (22 atoms, 3×3×3 k-mesh): 7 s (bands at 2 k-points) and 16 s (bands at 20 k-points) on 4 vCPUs (AMD EPYC).", "r²SCAN single point with band energies, 2 runs (88 atoms, 45 k-points, spin-polarised): 5.0 min (bands at 7 k-points) and 8.0 min (bands at 36 k-points) on 16 vCPUs (AMD EPYC).", "The learned potential PET-OMat, relaxations of the shaken end members, with the choice of their supercell (88 atoms): 32 s on 4 vCPUs (AMD EPYC).", "icet and the learned potential PET-OMat, search for a special quasirandom structure, and its relaxation to start DFT from (88 atoms): 29 s on 4 vCPUs (AMD EPYC).", "HSE06 single point (88 atoms, 8 k-points, spin-polarised): 3.8 min on 32 vCPUs (AMD EPYC).", "Together these used 8.5 vCPU-hours and 4 s of an H100.", "Of these, the runs added for a random alloy's supercell (methods run: r²SCAN, a learned potential, HSE06) used 8.0 vCPU-hours and 4 s of an H100.", "A calculation may also rest on runs that weren't added for it.", "Its runs, timed or not, include those on its pure end members."]}}